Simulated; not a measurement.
{"formula": "Na3UV2S6", "space_group": "C2/m", "property": "relaxed structure and formation energy", "method": {"name": "r²SCAN", "program": "dft", "known_error": "On compounds of Pa to Cm in our tests, with or without rVV10, it missed over 50 measured formation enthalpies by 0.07 to 0.08 eV per atom and 147 volumes by 2.2% on average. Its competing phases and elements may have used any of our builds. Put on one zero, their energies agreed within 0.13 meV per atom in nine of ten, but about one magnetic run in fifty ended in another state."}, "notes": ["A learned potential took the relaxation's first steps, and DFT finished it. No distortion of lower symmetry was looked for, except any that an order of spins or orbitals brings, so the crystal may be unstable against one.", "The values with spin–orbit coupling rest on a further run, with no atom moved and the spins started along c. All the others leave it out. With Pa to Cm we haven't tested the coupling's effect on the formation energy against measurement, and it can differ much between functionals and between programs.", "The hull is built from a list of measured and predicted phases of these elements, in the same method. Most of those were relaxed by a learned potential and then loosely by DFT, which in a few left the potential's cell as it was.", "In our tests the cohesive energies of 22 transition metals missed by 0.4 eV per atom on average, and a compound carries its elements' errors in proportion.", "In our tests the cohesive energies of Th to Cm missed by up to 1 eV per atom.", "A label such as Na1 counts that element's sites, in the structure's order.", "The formation energy is relative to bcc Na, α-U, bcc V and orthorhombic S₈.", "Our list of phases has no other structure of this formula, so none was compared.", "A partly filled 5f shell has several states in r²SCAN, and a calculation can end in one that is up to 0.1 eV per atom above the lowest, with another gap and another ranking of the magnetic orders.", "The moments on uranium are the spins alone, without the orbital moment, which opposes the spin and is usually as large or larger. The real moments on uranium, and their order, may be quite different, or they may vanish.", "Uranium has no stable isotope, so this crystal is radioactive.", "r²SCAN can choose the wrong magnetic order, or give one to a crystal that really has none."], "caution": "Some of these results are doubtful; see the notes after them.", "structure": {"cell": {"a": 6.437, "b": 11.147, "c": 6.951, "beta": 108.06}, "sites": [["Na", "2a", 0, 0, 0], ["Na", "4g", 0, 0.3354, 0], ["U", "2d", 0, 0.5, 0.5], ["V", "4h", 0, 0.1668, 0.5], ["S", "4i", 0.2213, 0, 0.7153], ["S", "8j", 0.2471, 0.3247, 0.7149]], "relaxed_in": "r²SCAN", "before_relaxation": {"source": "a calculated one from the Alexandria database", "space_group": "C2/m", "cell": {"a": 6.416, "b": 11.111, "c": 7.007, "beta": 107.9}, "sites": [["Na", "2a", 0, 0, 0], ["Na", "4g", 0, 0.3363, 0], ["U", "2d", 0, 0.5, 0.5], ["V", "4h", 0, 0.1669, 0.5], ["S", "4i", 0.2164, 0, 0.7123], ["S", "8j", 0.2482, 0.3227, 0.7119]]}}, "values": {"formation_energy_eV_per_atom": -1.553, "energy_above_hull_meV_per_atom": 0, "cohesive_energy_eV_per_atom": 4.53, "band_gap_eV": 0.61, "gap_is_direct": false, "least_direct_gap_eV": 0.73, "density_g_per_cm3": 4.21, "volume_Å3_per_atom": 19.76, "magnetic_order": "ferromagnetic", "kind_of_order_is_decided_in_this_method": false, "net_moment_μB_per_formula_unit": 7.0, "formation_energy_with_spin_orbit_eV_per_atom": -1.557, "band_gap_with_spin_orbit_eV": 0.54, "dimensions_of_bonding": 3, "is_polar": false, "nearest_neighbours_Å": {"V–S": 2.53, "U–S": 2.67, "Na–S": 2.77}, "neighbours": {"Na1": "6 S (2 at 2.77 and 4 at 2.90 Å) [NaS₆ octahedron, angles 79 to 101°]", "Na2": "6 S (2 at 2.79, 2 at 2.88 and 2 at 2.90 Å) [NaS₆ octahedron, angles 79 to 101°]", "U": "6 S at 2.67 Å [US₆ octahedron, angles 86 to 94°]", "V": "6 S at 2.53 Å [VS₆ octahedron, angles 85 to 92°]", "S1": "2 V at 2.53 Å, 1 U at 2.67 Å and 3 Na (1 at 2.77 and 2 at 2.88 Å)", "S2": "2 V at 2.53 Å, 1 U at 2.67 Å and 3 Na (1 at 2.79 and 2 at 2.90 Å)"}, "shortest_distances_of_other_pairs_Å": {"Na–Na": 3.67, "U–V": 3.71, "V–V": 3.71, "Na–U": 3.93, "Na–V": 3.94}, "lowest_mixture_of_other_formulas": [{"formula": "Na2US3", "space_group": "C2/m", "share_of_atoms": 0.5, "formation_energy_eV_per_atom": -1.719, "structure_is_from": "the Materials Project"}, {"formula": "NaVS2", "space_group": "R-3m", "share_of_atoms": 0.333, "formation_energy_eV_per_atom": -1.327, "structure_is_from": "the Materials Project"}, {"formula": "VS", "space_group": "P6_3/mmc", "share_of_atoms": 0.167, "formation_energy_eV_per_atom": -1.319, "structure_is_from": "the Materials Project"}], "energy_above_that_mixture_meV_per_atom": -31}, "notes_on_the_results": {"notes": ["Through its 6 S, each Na shares edges with 6 Na, 2 U and 4 V, and corners with 2 U and 4 V. Through its 6 S, U shares edges with 6 Na and 6 V, and corners with 6 Na. Through its 6 S, V shares edges with 6 Na, 3 U and 3 V, and corners with 6 Na.", "The magnetic order is undecided, since the lowest states are too close to rank with confidence.", "The band gap is indirect, from a point near k = (0, 0.44, 0.5) to the zone-boundary point k = (0, 1, 0.5). Both edges of the gap belong to the majority spin. The least direct gap within one spin lies at a point near k = (0.27, 0.04, 0.24). r²SCAN puts the filled 5f levels of uranium too high and the empty ones too low, so the real gap may be much wider than r²SCAN's. Here k is in the reciprocal axes of the conventional cell.", "Spin–orbit coupling changes the gap by at most a third, and on average narrows the direct gaps by under a third of the least one, so the bands are taken not to be inverted by it."]}, "run_times": {"relaxation_and_ground_state": ["The learned potential PET-OMat, first guess at the structure, which DFT may not use (12 atoms): 8 s on 4 vCPUs (Intel Xeon).", "r²SCAN single point, 6 runs (12 atoms): from 12 s (60 k-points, light settings) to 47 s (36 k-points, spin-polarised) on 4 vCPUs (Intel Xeon), summing to 2.6 min.", "r²SCAN single point, 16 runs (spin-polarised): from 6 s (24 atoms, 30 k-points, light settings) to 88 s (48 atoms, 48 k-points) on 16 vCPUs, summing to 6.9 min.", "r²SCAN relaxation, 2 runs (12 atoms, spin-polarised): 91 s (100 k-points, 6 steps) and 3.4 min (84 k-points, 5 steps) on 16 vCPUs (Intel Xeon).", "r²SCAN single point, 3 runs (spin-polarised, light settings): from 41 s (24 atoms, 32 k-points) to 2.5 min (48 atoms, 16 k-points) on 16 vCPUs (Intel Xeon), summing to 4.9 min.", "r²SCAN single point with band energies, 4 runs (12 atoms, spin-polarised): from 14 s (192 k-points, bands at 45 k-points) to 39 s (192 k-points, bands at 161 k-points) on 16 vCPUs, summing to 1.7 min.", "r²SCAN+SOC single point with band energies, 2 runs (12 atoms, 60 k-points): 16 s (bands at 17 k-points) and 55 s (with a search for the band edges over many further k-points) on 16 vCPUs.", "Together these used 5.4 vCPU-hours."]}}